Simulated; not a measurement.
{"formula": "LaYGaSn", "space_group": "Amm2", "property": "electric field gradients and quadrupole couplings", "method": {"name": "r²SCAN", "program": "dft", "known_error": "In our tests on 74 crystals, none a known magnet or with a U, 83 quadrupole couplings lay typically 10% from the measured ones, but small ones can be far off, and in four salts with nearly degenerate d orbitals Fe's Mössbauer splittings were mostly 1.6 to 3 times too large."}, "notes": ["The gradients are for atoms at rest. Vzz is the tensor's principal value of largest size. A coupling is the size of eQVzz/h, for the isotope's tabulated quadrupole moment Q (Stone, IAEA, INDC(NDS)-0833, 2021).", "Spin–orbit coupling is left out, which can move the gradients at and beside Sn. In our tests it moved some heavy elements' by next to nothing, and Bi's in Bi₂Se₃ by over half.", "The gradients are those of the magnetic state, whose order, uneven filling of the orbitals or slight distortion can give a site a gradient or an asymmetry that the structure's symmetry forbids. Where it makes a site's atoms differ, the largest is given. An NQR line leaves out the hyperfine field of that order, which would split it."], "caution": "Some of these results are doubtful; see the notes after them.", "values": {"sites": {"La": {"Vzz_1e21_V_per_m2": -3.62, "asymmetry": 0.73, "isotope": "139La", "quadrupole_coupling_size_MHz": 18.0, "highest_NQR_line_MHz": 3.65}, "Y": {"Vzz_1e21_V_per_m2": 0.73, "asymmetry": 0.96}, "Ga": {"Vzz_1e21_V_per_m2": -5.24, "asymmetry": 0.55, "Vzz_axis": "along b", "isotope": "69Ga", "quadrupole_coupling_size_MHz": 21.7, "highest_NQR_line_MHz": 11.4}, "Sn": {"Vzz_1e21_V_per_m2": -8.25, "asymmetry": 0.97}}}, "structure": {"cell": {"a": 4.236, "b": 4.585, "c": 11.562}, "sites": [["La", "2a", 0, 0, 0], ["Y", "2b", 0.5, 0, 0.2813], ["Ga", "2b", 0.5, 0, 0.5609], ["Sn", "2a", 0, 0, 0.7168]], "relaxed_in": "r²SCAN", "starting_structure": "a calculated one from the Alexandria database"}, "ground_state": {"method": "r²SCAN", "program": "dft", "energy_above_hull_meV_per_atom": 69, "magnetic_order": "antiferromagnetic", "kind_of_order_is_decided_in_this_method": false}, "notes_on_the_results": {"notes": ["By Löwdin's projections, Ga's p orbital along the axis of Vzz holds 0.91 electrons, and the two across it 0.76 each on average. These counts move charge from anions to cations, so they compare only between sites with like neighbours, and to about 0.03 electron. In our tests an imbalance of under 0.2 electron followed the gradient poorly.", "At La, Y and Sn, a coarser mesh of k-points may change the gradient by up to a quarter, or by 0.04 × 10²¹ V/m² where it is small.", "Where the asymmetry is near 1, Vzz's sign and axis say little.", "The remaining notes are on the crystal's structure and ground state.", "The magnetic order is undecided, since the lowest states are too close to rank with confidence. Only some starts reach its moments, and DFT often gives such a metal moments that the real one lacks, so this one's may not be real."]}, "run_times": {"this_property": ["r²SCAN single point with electric field gradients, 2 runs (8 atoms, spin-polarised): 82 s (800 k-points) and 2.2 min (1,800 k-points) on 16 vCPUs (AMD EPYC).", "r²SCAN single point (8 atoms, 880 k-points, spin-polarised): 87 s on 16 vCPUs (AMD EPYC).", "Together these used 81 vCPU-minutes."]}}